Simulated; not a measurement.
{"formula": "Rb2TcBrCl5", "space_group": "I4mm", "property": "Bader charges", "method": {"name": "r²SCAN+rVV10, with Bader's analysis of the density", "program": "our DFT code", "known_error": "In our tests on over 100 crystals, our DFT code's and VASP's mean charges of an element differed by 0.01 e in the median, and by about 0.3 e at most, in perchlorates, where our DFT code's match a calculation with all the electrons."}, "notes": ["A Bader charge is not an oxidation state: in a salt it's usually smaller, and in an alloy it also counts how the atoms share the space.", "Our own script averages the atoms' charges, and gives any maximum of the density on a bond between two like atoms of a non-metal or metalloid to those atoms.", "The remaining notes are on the crystal's structure and ground state.", "Without a U, the gap in r²SCAN+rVV10 of a compound with moments on an open d shell can be several times too narrow.", "r²SCAN+rVV10 can choose the wrong magnetic order, or give one to a crystal that really has none."], "structure": {"cell": {"a": 7.058, "c": 9.954}, "sites": [["Rb", "4b", 0, 0.5, 0], ["Tc", "2a", 0, 0, 0.2509], ["Br", "2a", 0, 0, -0.0012], ["Cl", "2a", 0, 0, 0.4889], ["Cl", "8c", 0.2367, 0.2367, 0.2496]], "relaxed_in": "r²SCAN+rVV10", "starting_structure": "a calculated one from the Alexandria database"}, "values": {"mean_charges_e": {"Rb": 0.88, "Tc": 1.67, "Br": -0.5, "Cl": -0.58}, "mean_basin_volumes_Å3": {"Rb": 26.9, "Tc": 12.5, "Br": 33.2, "Cl": 29.6}}, "ground_state": {"method": "r²SCAN+rVV10", "program": "our DFT code", "energy_above_hull_meV_per_atom": 4, "magnetic_order": "antiferromagnetic"}, "run_times": {"this_property": ["Our DFT code, r²SCAN+rVV10 single point with Bader charges (18 atoms, 96 k-points, spin-polarised): 42 s on 16 vCPUs (Intel Xeon)."]}}